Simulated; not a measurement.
{"film": "amorphous In–Ga–Zn oxide (In:Ga:Zn = 2:1:2)", "defect": "one added H", "method": "Plane-wave PAW DFT in VASP 6.6.1, with the potentials In_d, Ga_d_GW, Zn, O and H, at 450 eV, in a periodic amorphous cell of about 72 metal atoms, made self-consistent at the one k-point (¼, ¼, ¼). Each run begins with a rough one in PBEsol, which in a charged cell gives a BRMIX warning, as it starts from neutral atoms. Every run is a single point at a structure that r²SCAN relaxed in our DFT code, in a cell that a learned potential had quenched. A defect's structure is a minimum from a search about one site. It needn't be the lowest there, nor its charge the stable one. The cell has one defect for about 100 O, and a uniform background cancels any charge. Its O are matched to the perfect film's by the least movement, which also names any vacant site, and a distance from the defect is from the nearest of that site and its H. The O K edge is the absorption of X-rays by one O's 1s electron, in the dipole approximation, as the mean of three polarisations. The cell is made self-consistent, without spin, with a whole 1s electron or half of one taken from that O and from the cell, in the meta-GGA r²SCAN or LAK. With that density held, the empty levels are found at four special k-points. A line's energy is its level, plus the cost in total energy of the whole hole in the same functional, plus one constant for each method, which puts crystalline ZnO's highest peak at 537.6 eV, the median of seven published spectra, which span 1.1 eV. Lines are Gaussians, 1 eV wide at half height, and there are no vibrations or excitations of a second electron. Everything is for 528 to 548 eV. The edge is where the cross-section first reaches 0.25 Mb, the mean energy is weighted by it, and a peak is a maximum that stands out by 3% of the highest. An initial-state shift is the depth of r²SCAN's 1s level with no hole, less the mean in the perfect cell. For that, the levels of the half of the atoms that lie furthest from the defect are aligned with the perfect cell's. The O is the hydroxyl's, or at a vacancy the one within 4 Å whose level the vacancy changes most, up or down. It's compared with the O at the same site of the perfect film. A film's spectrum would be the mean over all its O. The initial-state shifts aren't corrected for the charged defect's periodic images or background. In, Ga and Zn count as bonded to O within 2.65, 2.35 and 2.5 Å, and to H within 2.45, 2.2 and 2.25, and H to O within 1.3.", "film's_making": "The film is modelled by 7 cubic, periodic and stoichiometric cells of 161 atoms, with no surface and no hydrogen of their own. A learned potential cooled each from a melt, at 10 K/ps from 1,900 to 700 K, at no pressure. 1 more of this film's cells was dropped for beginning to crystallise. r²SCAN relaxed the cells to zero pressure, though a cube keeps a shear stress of about 1 GPa, and aged them: it put a vacancy (neutral, and +2) or a proton at each O, or a hydride beside each metal atom, relaxed, undid that and relaxed again, and kept any form that was over 0.04 eV lower with no O–O or metal–metal bond. A wider search can still find lower ones. A sputtered or ALD film isn't made so, and its structure may differ.", "known_errors": "At three sites in r²SCAN with a whole hole, a 3×3×3 mesh in place of the four k-points changed the cross-section by 1% on average, and moved the edge and peaks by at most 0.1 eV, though a faint peak can come or go. No larger cell was tried, and no second code has repeated a spectrum.", "lab_check": "Six measured peaks of crystalline β-Ga₂O₃, In₂O₃ and Mg(OH)₂ were compared with our nearest ones. On the scale that we had fixed beforehand, from the highest peaks of ZnO and MgO, r²SCAN's with a whole hole were 1.0 eV off on average, or 30% of the peaks' spacing, which misses our bar of 15%. That matched different peaks of MgO, so after seeing the spectra we set the scale here on ZnO alone. On it the miss is 0.5 eV (15%) with a whole hole in either functional, which is no fresh test. Half a hole does as well on the oxides, but gives no separate first peak in the hydroxide. The heights weren't checked, and we found no measured spectrum of a film like these or of a defect.", "series": "O K edges: added H atoms in amorphous In–Ga–Zn oxide (In:Ga:Zn = 2:1:2)", "cell": {"name": "cell 4, site 93", "atoms_with_no_defect": "In28 Ga14 Zn28 O91", "side_Å": 12.72, "film's_density_g/cm³": 6.03}, "charge": "+1", "hydrogen_is": "a hydroxyl", "atoms_within_4_Å_of_the_defect_or_described_below,_by_their_numbers_in_this_cell,_xyz_in_Å": "H 161: 0.00 0.00 0.00; O 93: -0.42 -0.14 0.87; O 141: -0.38 0.23 -1.92; Zn 68: -1.09 1.80 1.12; Zn 43: 0.87 -0.72 2.18; O 70: 1.34 2.14 -0.40; In 19: -1.23 -2.41 0.54; O 108: -2.53 -1.27 -0.55; Ga 31: -2.13 -0.35 -2.04; O 77: 2.63 -0.67 1.21; In 16: -0.06 2.37 -2.01; O 119: -1.51 3.03 -0.56; In 13: 3.30 -0.66 -0.78; In 22: 0.55 -1.05 -3.30; O 75: 0.44 -3.53 0.26; O 147: -0.02 2.83 2.33; Zn 63: 1.59 3.17 1.14; O 85: -2.98 1.76 1.49; O 81: -1.69 -2.45 2.61; O 100: 1.45 0.38 3.67; Zn 46: 1.46 -3.38 -1.47", "about_this_form": ["A wider search in r²SCAN has since found a lower form at this site and charge."], "O": "atom 93", "is": "a hydroxyl's O", "neighbours_(and_how_many_O_each_metal_has)": "Zn at 1.93 Å (4 O), Zn at 2.07 Å (4 O), In at 2.43 Å (5 O); H at 0.979 Å", "from_the_defect_Å": 0.98, "in_the_perfect_film": "Zn at 1.85 Å (4 O), Zn at 1.90 Å (4 O), In at 2.11 Å (5 O)", "moved_from_there_Å": 0.26, "initial-state_shift_in_r²SCAN_eV": 1.07, "of_which_the_change_from_the_perfect_film_eV": 1.84, "absorption_in_the_perfect_film": {"cross-section_in_Mb_at_every_0.5_eV_from_528_eV": {"r²SCAN, whole hole": "0.00 0.00 0.00 0.00 0.02 0.06 0.15 0.25 0.36 0.54 0.70 0.77 0.88 1.08 1.01 0.77 0.68 0.66 0.67 0.69 0.62 0.54 0.51 0.46 0.42 0.43 0.46 0.46 0.43 0.38 0.36 0.37 0.38 0.35 0.33 0.35 0.39 0.39 0.37 0.37 0.39", "r²SCAN, half a hole": "0.00 0.00 0.01 0.02 0.06 0.12 0.19 0.25 0.35 0.45 0.56 0.72 0.88 1.10 1.09 0.95 0.89 0.84 0.89 0.89 0.78 0.71 0.65 0.57 0.55 0.56 0.57 0.56 0.50 0.44 0.44 0.45 0.43 0.39 0.40 0.44 0.43 0.41 0.41 0.41 0.43", "LAK, whole hole": "0.00 0.00 0.00 0.01 0.02 0.07 0.17 0.27 0.40 0.60 0.73 0.77 0.89 1.05 0.96 0.75 0.66 0.64 0.67 0.66 0.58 0.51 0.49 0.44 0.40 0.42 0.45 0.44 0.40 0.35 0.34 0.36 0.37 0.34 0.31 0.34 0.39 0.39 0.37 0.37 0.39"}, "peaks_in_eV_(and_Mb)": {"r²SCAN, whole hole": "534.6 (1.10), 537.4 (0.70), 541.3 (0.46)", "r²SCAN, half a hole": "534.7 (1.14), 537.2 (0.91)", "LAK, whole hole": "534.6 (1.05), 541.1 (0.45), 546.2 (0.39)"}, "edge_eV": {"r²SCAN, whole hole": 531.5, "r²SCAN, half a hole": 531.52, "LAK, whole hole": 531.39}, "mean_energy_eV": {"r²SCAN, whole hole": 538.42, "r²SCAN, half a hole": 538.6, "LAK, whole hole": 538.32}}, "absorption_with_the_defect": {"cross-section_in_Mb_at_every_0.5_eV_from_528_eV": {"r²SCAN, whole hole": "0.00 0.00 0.00 0.00 0.00 0.00 0.00 0.00 0.01 0.05 0.12 0.24 0.37 0.55 0.73 0.85 1.08 1.38 1.42 1.36 1.43 1.29 1.02 0.77 0.60 0.48 0.40 0.34 0.31 0.33 0.36 0.39 0.39 0.37 0.36 0.36 0.35 0.33 0.32 0.34 0.37", "r²SCAN, half a hole": "0.00 0.00 0.00 0.00 0.00 0.00 0.00 0.01 0.03 0.08 0.15 0.22 0.31 0.42 0.51 0.62 0.77 1.09 1.16 0.99 1.06 1.28 1.50 1.51 1.30 0.98 0.68 0.50 0.45 0.46 0.47 0.48 0.47 0.44 0.45 0.46 0.43 0.38 0.37 0.39 0.43", "LAK, whole hole": "0.00 0.00 0.00 0.00 0.00 0.00 0.00 0.00 0.01 0.05 0.12 0.24 0.39 0.58 0.76 0.87 1.09 1.40 1.45 1.40 1.39 1.19 0.95 0.72 0.55 0.44 0.39 0.34 0.31 0.32 0.36 0.38 0.39 0.37 0.35 0.34 0.34 0.33 0.32 0.32 0.36"}, "peaks_in_eV_(and_Mb)": {"r²SCAN, whole hole": "536.8 (1.44), 538.0 (1.43), 543.8 (0.40)", "r²SCAN, half a hole": "536.8 (1.19), 539.3 (1.54)", "LAK, whole hole": "536.8 (1.47), 543.8 (0.39)"}, "edge_eV": {"r²SCAN, whole hole": 533.55, "r²SCAN, half a hole": 533.68, "LAK, whole hole": 533.54}, "mean_energy_eV": {"r²SCAN, whole hole": 539.15, "r²SCAN, half a hole": 539.81, "LAK, whole hole": 539.09}}, "change_from_the_perfect_film_eV": {"edge": {"r²SCAN, whole hole": 2.05, "r²SCAN, half a hole": 2.16, "LAK, whole hole": 2.15}, "mean energy": {"r²SCAN, whole hole": 0.73, "r²SCAN, half a hole": 1.21, "LAK, whole hole": 0.77}}, "run_times": ["r²SCAN ground state, with core levels and field gradients, in VASP, 2 runs (161 to 162 atoms): 651 to 863 s each on 16 vCPUs (Intel Xeon).", "r²SCAN single point with a core hole, and its absorption at that density, in VASP, 2 runs (161 to 162 atoms): 1,980 to 2,943 s each on 16 vCPUs (AMD EPYC, Intel Xeon).", "r²SCAN single point with half a core hole, and its absorption at that density, in VASP, 2 runs (161 to 162 atoms): 1,229 to 2,008 s each on 16 vCPUs (AMD EPYC).", "LAK single point with a core hole, and its absorption at that density, in VASP, 2 runs (161 to 162 atoms): 1,629 to 2,019 s each on 16 vCPUs (AMD EPYC, Intel Xeon).", "LAK ground state, with core levels and field gradients, in VASP, 2 runs (161 to 162 atoms): 744 to 782 s each on 16 vCPUs (AMD EPYC, Intel Xeon)."]}